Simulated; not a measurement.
{"formula": "Ba2BiAlS5", "space_group": "Cmc2_1", "property": "band gap", "method": {"name": "HSE06, without phonons or spin–orbit coupling, but for the values that name the coupling", "program": "dft", "known_error": "In our tests on 56 compounds of Tl, Pb or Bi, HSE06 without spin–orbit coupling missed the measured gap by 0.5 eV on average, and was usually too wide."}, "notes": ["HSE06's band edges were sought on its k-mesh, at points where the ground state's bands lie at or near their edges, and where its own levels pointed to a narrower gap. So a place that symmetry doesn't fix is usually taken from those bands, and is only rough.", "The change that spin–orbit coupling makes to the gap is from HSE06 made self-consistent with it.", "In our tests on 16 gaps under 4 eV, HSE06 with the coupling was 0.2 eV narrower than measured on average, and it can be 1 eV narrower in an ionic crystal.", "Coordinates of k are in the reciprocal axes of the conventional cell."], "caution": "The crystal's structure or ground state is in some doubt; see the notes after the results.", "values": {"band_gap_eV": 2.77, "gap_type": "indirect", "valence_top_at": "near k = (0.21, 1, 0)", "conduction_bottom_at": "near k = (0, 0.67, 0)", "least_direct_gap_eV": 2.97, "least_direct_gap_at": "near k = (0, 0.77, 0)", "band_gap_with_spin_orbit_eV": 2.28, "least_direct_gap_with_spin_orbit_eV": 2.47}, "structure": {"cell": {"a": 4.065, "b": 17.929, "c": 13.096}, "sites": [["Ba", "4a", 0, 0.1133, 0], ["Ba", "4a", 0, 0.1317, 0.3543], ["Bi", "4a", 0, 0.2027, 0.651], ["Al", "4a", 0, 0.4491, 0.2654], ["S", "4a", 0, 0.0264, 0.6791], ["S", "4a", 0, 0.2903, 0.0091], ["S", "4a", 0, 0.3255, 0.3072], ["S", "4a", 0, 0.346, 0.6748], ["S", "4a", 0, 0.4928, 0.9143]], "relaxed_in": "r²SCAN+rVV10", "starting_structure": "a calculated one from the Alexandria database"}, "ground_state": {"method": "r²SCAN+rVV10", "program": "dft", "energy_above_hull_meV_per_atom": 33, "band_gap_eV": 2.38, "band_gap_with_spin_orbit_eV": 1.92, "magnetic_order": "none"}, "notes_on_the_results": {"notes": ["The remaining notes are on the crystal's structure and ground state.", "The crystal lies 33 meV per atom above another structure of this formula, one built by analogy with a form of Ba₂BiGaS₅, in space group Pnma."]}, "run_times": {"this_property": ["HSE06 single point with band energies, 2 runs (18 atoms): 19 s (10 k-points, bands at 4 k-points) and 28 s (20 k-points, bands at 6 k-points) on 16 vCPUs (AMD EPYC).", "HSE06+SOC single point with band energies (18 atoms, 10 k-points, bands at 4 k-points): 71 s on 32 vCPUs (AMD EPYC).", "Together these used 50 vCPU-minutes."]}}